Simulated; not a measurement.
{"formula": "KAcSnO4", "space_group": "I4mm", "property": "Bader charges", "method": {"name": "r²SCAN, with Bader's analysis of the density", "program": "our DFT code", "known_error": "In our tests on over 100 crystals, our DFT code's and VASP's mean charges of an element differed by 0.01 e in the median, and by about 0.3 e at most, in perchlorates, where our DFT code's match a calculation with all the electrons."}, "notes": ["A Bader charge is not an oxidation state: in a salt it's usually smaller, and in an alloy it also counts how the atoms share the space.", "Our own script averages the atoms' charges, and gives any maximum of the density on a bond between two like atoms of a non-metal or metalloid to those atoms.", "The values leave out spin–orbit coupling.", "The remaining notes are on the crystal's structure and ground state.", "The gap in r²SCAN is typically 20 to 30% too narrow, by our tests."], "structure": {"cell": {"a": 4.083, "c": 12.929}, "sites": [["K", "2a", 0, 0, 0], ["Ac", "2a", 0, 0, 0.2944], ["Sn", "2a", 0, 0, 0.6368], ["O", "2a", 0, 0, 0.481], ["O", "2a", 0, 0, 0.8015], ["O", "4b", 0, 0.5, 0.1583]], "relaxed_in": "r²SCAN", "starting_structure": "a calculated one from the Alexandria database"}, "values": {"mean_charges_e": {"K": 0.82, "Ac": 2.27, "Sn": 2.54, "O": -1.41}, "mean_basin_volumes_Å3": {"K": 17.2, "Ac": 22.4, "Sn": 9.7, "O": 14.6}}, "ground_state": {"method": "r²SCAN", "program": "our DFT code", "energy_above_hull_meV_per_atom": 1, "magnetic_order": "none"}, "run_times": {"this_property": ["Our DFT code, r²SCAN single point with Bader charges (7 atoms, 400 k-points): 22 s on 4 vCPUs (Intel Xeon)."]}}